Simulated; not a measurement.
{"formula": "Mg3Al2Si3O12", "space_group": "Ia-3d", "property": "point defect", "of": {"defect": "Mg on Al's site"}, "method": {"name": "r²SCAN supercell at one k-point, searched from several starting structures in PBEsol, corrected for its size, and set against HSE06's band edges", "program": "VASP 6.6.1, with our DFT code for the band edges and the permittivity, and pydefect 0.10.1 for the correction", "known_error": "This sort of defect wasn't checked systematically, but donors' levels deeper than 0.1 eV were 0.4 eV from measured ones on average, and anion vacancies' 0.6 eV, and localised holes were up to 0.8 eV too deep; formation energies were 0.5 eV off for Schottky and Frenkel pairs, nearly all in halides, and a like calculation of neutral oxygen vacancies was 0.8 eV off."}, "notes": ["Charges from +1 to −1 were calculated, in a supercell of 80 atoms whose images lie 9.9 Å apart. There, at one mean-value k-point, away from Γ, VASP relaxed eight defect structures with PBEsol, and then, with r²SCAN, the best at each charge that the defect held. A relaxation stops, often at its first step in the second functional, once it is predicted to gain under 4 meV more in the first or 8 meV in the second, and that gain is counted. One that runs out of steps may have up to 50 meV left. The size correction (after Kumagai and Oba) uses a static permittivity of 13.1.", "The remaining notes are on the crystal's structure and ground state.", "The gap in r²SCAN is typically 20 to 30% too narrow, by our tests."], "caution": "Some of these results are doubtful; see the notes after them.", "structure": {"cell": {"a": 11.449}, "sites": [["Mg", "24c", 0.125, 0, 0.25], ["Al", "16a", 0, 0, 0], ["Si", "24d", 0.375, 0, 0.25], ["O", "96h", 0.033, 0.5506, 0.3467]], "relaxed_in": "r²SCAN", "starting_structure": "a measured one from the Crystallography Open Database"}, "values": {"host_band_gap_eV": 7.05, "stable_charges": [0, -1], "further_charges_may_be_stable": true, "transition_levels": [{"charges": "0/-1", "above_valence_band_eV": 1.59, "below_conduction_band_eV": 5.47, "kind": "hole localised at the defect"}], "formation_energy_with_fermi_level_at_valence_band_top_eV": {"0": 2.06, "-1": 3.65}, "formation_energy_with_fermi_level_in_mid_gap_eV": 0.12, "growth_for_these_energies": {"favours_the_defect": "most", "chemical_potentials_from_elements_at_0_K_eV": {"Mg": -5.14, "Al": -6.62}, "in_equilibrium_with": ["the phases into which the crystal would decompose, in its place", "O₂ gas at 1000 K and 1 bar", "solid MgAl₂O₄ from the Materials Project", "solid Al₂SiO₅ from the Materials Project", "solid MgSiO₃ from the Materials Project"]}, "opposite_growth": {"chemical_potentials_from_elements_at_0_K_eV": {"Mg": -1.68, "Al": -1.44}, "in_equilibrium_with": ["the phases into which the crystal would decompose, in its place", "elemental Si", "solid MgAl₂O₄ from the Materials Project", "solid Al₂SiO₅ from the Materials Project", "solid MgSiO₃ from the Materials Project"], "adds_to_formation_energy_eV": 1.73}, "unpaired_electrons": {"0": 1, "-1": 0}, "capture_of_a_carrier": {"charge_before": 0, "captures": "electron", "zero_phonon_line_eV": 5.47, "relaxation_energy_eV": 2.19, "mean_phonon_energy_meV": 71, "huang_rhys_factor": 30.7, "classical_barrier_to_nonradiative_capture_eV": 1.23, "emission_peak_if_radiative_eV": 3.28, "emission_width_at_300_K_eV": 0.99}}, "ground_state": {"method": "r²SCAN", "program": "our DFT code", "energy_above_hull_meV_per_atom": 17, "magnetic_order": "none"}, "notes_on_the_results": {"notes": ["Aligned by the mean electrostatic potential, HSE06's valence-band top lies 0.89 eV below r²SCAN's, and its conduction-band bottom 0.14 eV above r²SCAN's, whose gap is 6.03 eV with the supercell's settings. Unless it is said below, a deep level stays put while those edges move, so its depth changes by that edge's shift.", "At the level (0/−1) the hole is localised on a pair of O that were 2.74 Å apart. Its energy is taken from the orbital that it empties, in the distorted cell with that orbital filled, since r²SCAN would spread it out, and moves with the valence-band top from r²SCAN to HSE06. It isn't known whether the defect can turn positive, since no starting structure put a second hole into the first one's distortion.", "At a charge of −1, it has 6 O at 2.00 Å, where Al had 6 O at 1.89 Å. At a charge of 0 the defect has the localised hole. It is shared by two O, which close from 2.74 to 2.18 Å and hold 51% and 36% of its orbital.", "These energies put the crystal 17 meV per atom above its competing phases of other formulas, which is within the functional's error, so it is taken as level with them, which narrows the chemical potentials' range or fixes them.", "At a charge of 0 the defect can capture an electron from the conduction-band bottom, which frees 5.47 eV. The atoms then move, by 3.0 amu^½ Å in mass-weighted distance, and give 2.19 eV to phonons, so the emission peaks at 3.28 eV. Of that relaxation, 0.54 eV is the correction for the cell's size, mostly for the ions' polarisation beyond it. The motion and its forces are only those within the cell. By the forces that set off that motion, the phonons' mean energy is 71 meV, and so the Huang–Rhys factor is 31. That makes the band 0.93 eV wide at half its height in the cold, and 0.99 eV at 300 K. The two states' parabolas cross 1.2 eV up, which is the classical barrier to capture without light. Any error in HSE06's gap passes into these energies. Stiff modes rule the phonons' mean energy, so the Huang–Rhys factor is a lower bound. In our tests in GaN, this method's emission peaks were 0.15 to 0.9 eV too low.", "By this method a hole also traps itself in the perfect crystal, by 1.09 eV, so no more than the rest of its depth binds it to the defect.", "O₂ is taken as no richer than at 1000 K and 1 bar, and all else is at 0 K. With the Fermi level less than 3.41 eV below the conduction-band bottom its energy is below zero, so it would form until it had pushed the Fermi level back.", "Only the nearest neighbours are listed, so longer bonds may be left out. HSE06 often makes so wide a gap too narrow, by a few tenths of an eV or, in the widest, by over 2 eV, so levels may lie further from one edge or both than is given, and one just inside the true gap may be missed. The edges' error also passes into the formation energies of charged states, and of those with a shallow or localised carrier."]}, "run_times": {"this_property": ["Our DFT code, r²SCAN single point (80 atoms, 3×3×3 k-mesh): 8 s on 16 vCPUs (AMD EPYC).", "Our DFT code, HSE06 single point (80 atoms, 2×2×2 k-mesh): 2.9 min on 16 vCPUs (AMD EPYC).", "Our DFT code, r²SCAN single point with band energies (80 atoms, 3×3×3 k-mesh, bands at 4 k-points): 12 s on 16 vCPUs (AMD EPYC).", "Our DFT code, r²SCAN DFPT Γ-point phonons, permittivity and Born charges with their ground state (80 atoms, 3×3×3 k-mesh, further k-points of its own for the field's response): 2.5 min on 16 vCPUs (AMD EPYC).", "pydefect, finite-size charge corrections, 11 runs: 2 to 3 s each on 4 vCPUs (AMD EPYC), summing to 26 s.", "Its runs, timed or not, include those on the perfect crystal, and any on an element, but not those behind its hull of competing phases."]}}